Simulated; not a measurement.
{"formula": "Hf6AuGa", "space_group": "Pm-3", "property": "electric field gradients and quadrupole couplings", "method": {"name": "r²SCAN", "program": "dft", "known_error": "In our tests on 74 crystals, none a known magnet or with a U, 83 quadrupole couplings lay typically 10% from the measured ones, but small ones can be far off, and in four salts with nearly degenerate d orbitals Fe's Mössbauer splittings were mostly 1.6 to 3 times too large."}, "notes": ["The gradients are for atoms at rest. Vzz is the tensor's principal value of largest size. A coupling is the size of eQVzz/h, for the isotope's tabulated quadrupole moment Q (Stone, IAEA, INDC(NDS)-0833, 2021).", "Spin–orbit coupling is left out, which can move the gradients at and beside Hf and Au. In our tests it moved some heavy elements' by next to nothing, and Bi's in Bi₂Se₃ by over half.", "The gradients are those of the magnetic state, whose order, uneven filling of the orbitals or slight distortion can give a site a gradient or an asymmetry that the structure's symmetry forbids. Where it makes a site's atoms differ, the largest is given. An NQR line leaves out the hyperfine field of that order, which would split it."], "caution": "The crystal's structure or ground state is in some doubt; see the notes after the results.", "structure": {"cell": {"a": 5.434}, "sites": [["Hf", "6f", 0.2487, 0, 0.5], ["Au", "1a", 0, 0, 0], ["Ga", "1b", 0.5, 0.5, 0.5]], "relaxed_in": "r²SCAN", "starting_structure": "a guess, made by putting other elements into a known structure and scaling its cell"}, "values": {"sites": {"Hf": {"Vzz_1e21_V_per_m2": 21.5, "asymmetry": 0.58, "Vzz_axis": "along ⟨100⟩ (towards a neighbouring Hf)", "isotope": "177Hf", "quadrupole_coupling_size_MHz": 1752, "highest_NQR_line_MHz": 362}, "Au": {"Vzz_1e21_V_per_m2": 0.0}, "Ga": {"Vzz_1e21_V_per_m2": 0.0}}}, "ground_state": {"method": "r²SCAN", "program": "dft", "energy_above_hull_meV_per_atom": 82, "magnetic_order": "ferromagnetic", "kind_of_order_is_decided_in_this_method": false}, "notes_on_the_results": {"notes": ["The remaining notes are on the crystal's structure and ground state.", "The magnetic order is undecided, since the lowest states are too close to rank with confidence. DFT often gives a metal weak moments that the real one lacks, so this one's may not be real."]}, "run_times": {"this_property": ["r²SCAN single point with electric field gradients, 2 runs (8 atoms, spin-polarised): 52 s (1,372 k-points) and 59 s (2,662 k-points) on 16 vCPUs (Intel Xeon)."]}}